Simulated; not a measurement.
{"formula": "MgZn3O4", "space_group": "Pmn2_1", "property": "orbital make-up of the electronic states", "method": {"name": "r²SCAN, with Löwdin's projections of the states", "program": "our DFT code", "known_error": "In our tests on 61 crystals, our DFT code and VASP agreed within 0.05 eV on a centre and 1 point on a share nine times in ten, but another choice of orbitals often changes a share by 10 to 60% of itself, and typically moves a centre by 0.1 eV, or by 0.3 for an early metal's d and 0.7 for a metal's p."}, "notes": ["Our DFT code projects the states on free atoms' orbitals, made orthogonal by Löwdin's method, and our own script averages over energy, so counts and shares are approximate.", "A shell's centre is the mean energy of the middle 80% of its filled states, over all its element's atoms, and its marks are the means around their 10% and 90% points. Its count includes its share of the bonds, so a formally empty shell has one too.", "What a shell has below the lowest energy that is counted, as in the 2s bands of N, O and F, is left out, so its count can be short.", "In our tests against measurement (in arXiv:1505.05245 and arXiv:2007.11150), r²SCAN put the d states of Zn and Cd 1.6 to 3.2 eV too high.", "Energies are from the valence-band top, and states are counted down to −12 eV, or −17 for Zn 3d. A shell may have gaps between its marks, so its centre is a mean and needn't be a level. Weight in a distant band can pull a mark far out, and the centre too.", "The shares of the highest filled and the lowest empty state are means over any states that are degenerate with them. Those within 0.3 eV can differ, since a flatter band nearby can outweigh that state.", "The remaining notes are on the crystal's structure and ground state.", "The gap of an oxide of Zn, Cd, In or tetravalent Sn in r²SCAN is often half the real one."], "caution": "Some of these results are doubtful; see the notes after them.", "values": {"filled_shells": {"Zn 3d": {"electrons_per_atom": 9.9, "centre_eV": -4.33, "lower_mark_eV": -5.4, "upper_mark_eV": -1.9}, "O 2p": {"electrons_per_atom": 5.4, "centre_eV": -2.64, "lower_mark_eV": -5.3, "upper_mark_eV": -0.6}}, "shares_within_0.3_eV_of_the_valence_band_top_percent": {"O 2p": 76, "Zn 3d": 22, "the rest": 2}, "shares_within_0.3_eV_of_the_conduction_band_bottom_percent": {"O 2p": 7, "the rest": 92}, "shares_of_the_highest_filled_state_percent": {"O 2p": 76, "Zn 3d": 22, "the rest": 1}, "shares_of_the_lowest_empty_state_percent": {"O 2p": 2, "the rest": 98}}, "structure": {"cell": {"a": 6.486, "b": 5.617, "c": 5.187}, "sites": [["Mg", "2a", 0, 0.1659, 0], ["Zn", "2a", 0, 0.8307, 0.4997], ["Zn", "4b", 0.2499, 0.3342, 0.5], ["O", "2a", 0, 0.1657, 0.6195], ["O", "2a", 0, 0.8339, 0.1175], ["O", "4b", 0.2487, 0.3326, 0.1178]], "relaxed_in": "r²SCAN", "starting_structure": "a calculated one from the Alexandria database"}, "ground_state": {"method": "r²SCAN", "program": "our DFT code", "energy_above_hull_meV_per_atom": 24, "magnetic_order": "none"}, "notes_on_the_results": {"notes": ["The rest of the states lies in shells that aren't named, such as most elements' outer s, or in no orbital, as between the atoms. At the conduction-band bottom it is so large that the named shells are a poor description. Most metals' empty p shells aren't projected on, so their neighbours' counts and shares take in part of that weight."]}, "run_times": {"this_property": ["Our DFT code, r²SCAN single point with density of states (16 atoms, 100 k-points, 990-point k-mesh for the density of states): 28 s on 16 vCPUs (AMD EPYC)."]}}